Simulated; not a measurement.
{"formula": "Ra2Cu2VF12", "space_group": "P-1", "property": "orbital make-up of the electronic states", "method": {"name": "r²SCAN+U (U = 3 eV on Cu and 1 eV on V), with Löwdin's projections of the states", "program": "our DFT code", "known_error": "In our tests on eleven compounds of Cr to Ni, VASP's U, which acts on other orbitals than our DFT code's, gave the d states 1 to 9 points more of the valence edge, in one made the lowest empty state another band's, and moved the d states' centre up by up to 0.4 eV and the anion's p down by up to 0.6 in the five where those were compared, while another choice of orbitals often changes a share by 10 to 60% of itself."}, "notes": ["Our DFT code projects the states on free atoms' orbitals, made orthogonal by Löwdin's method, and our own script averages over energy, so counts and shares are approximate.", "A shell's centre is the mean energy of the middle 80% of its filled states, over all its element's atoms, and its marks are the means around their 10% and 90% points. Its count includes its share of the bonds, so a formally empty shell has one too.", "What a shell has below the lowest energy that is counted, as in the 2s bands of N, O and F, is left out, so its count can be short.", "Energies are from the valence-band top, and states are counted down to −12 eV. A shell may have gaps between its marks, so its centre is a mean and needn't be a level. Weight in a distant band can pull a mark far out, and the centre too.", "The U lowers the filled states of the shell that it acts on and raises the empty ones, so these figures depend on its size.", "The shares of the highest filled and the lowest empty state are means over any states that are degenerate with them. Those within 0.3 eV can differ, since a flatter band nearby can outweigh that state.", "The rest of the states lies in shells that aren't named, such as most elements' outer s, or in no orbital, as between the atoms. Most metals' empty p shells aren't projected on, so their neighbours' counts and shares take in part of that weight.", "The empty d shell of Ra is projected on for the shares, and not for the counts.", "The d shell of Ra is wide enough to take in part of the neighbours' states, so its weight in the filled states can be too high.", "The values leave out spin–orbit coupling.", "The remaining notes are on the crystal's structure and ground state.", "Nearly all the compounds of Ra from which the hull is built are copies of like elements' compounds, so a missing competing phase is likelier than usual.", "In our tests on five chlorides and bromides, the gap in r²SCAN with a U was up to 1.5 eV too narrow. We have tested no fluoride, whose gap may be several eV too narrow.", "r²SCAN+U can choose the wrong magnetic order, or give one to a crystal that really has none."], "caution": "The crystal's structure or ground state is in some doubt; see the notes after the results.", "structure": {"cell": {"a": 5.381, "b": 7.169, "c": 7.438, "alpha": 65.15, "beta": 69.61, "gamma": 71.9}, "sites": [["Ra", "2i", 0.2213, 0.2881, 0.286], ["Cu", "2i", 0.45, 0.7134, 0.3319], ["V", "1a", 0, 0, 0], ["F", "2i", 0.0424, 0.7431, 0.9964], ["F", "2i", 0.0951, 0.8852, 0.2522], ["F", "2i", 0.2364, 0.4561, 0.5573], ["F", "2i", 0.3254, 0.8455, 0.5282], ["F", "2i", 0.3613, 1.0085, 0.8612], ["F", "2i", 0.4585, 0.4095, 0.8646]], "relaxed_in": "r²SCAN+U (U = 3 eV on Cu and 1 eV on V)", "starting_structure": "a guess, made by putting other elements into another crystal's structure, with its cell estimated from like compounds, by learned potentials and a fit to DFT's volumes"}, "values": {"filled_shells": {"Cu 3d": {"electrons_per_atom": 9.1, "centre_eV": -3.06, "lower_mark_eV": -5.4, "upper_mark_eV": -1.0}, "V 3d": {"electrons_per_atom": 2.7, "centre_eV": -4.06, "lower_mark_eV": -6.0, "upper_mark_eV": 0.0}, "F 2p": {"electrons_per_atom": 5.7, "centre_eV": -3.45, "lower_mark_eV": -5.5, "upper_mark_eV": -1.6}}, "shares_within_0.3_eV_of_the_valence_band_top_percent": {"V 3d": 62, "F 2p": 28, "Cu 3d": 7, "the rest": 2}, "shares_within_0.3_eV_of_the_conduction_band_bottom_percent": {"V 3d": 79, "F 2p": 18, "Cu 3d": 1, "Ra 6d": 1, "the rest": 2}, "shares_of_the_highest_filled_state_percent": {"V 3d": 57, "F 2p": 30, "Cu 3d": 11, "the rest": 2}, "shares_of_the_lowest_empty_state_percent": {"V 3d": 80, "F 2p": 17, "Cu 3d": 1, "the rest": 2}, "other_spins_edge_below_the_valence_band_top_eV": 0.89, "other_spins_edge_above_the_conduction_band_bottom_eV": 0.75, "top_and_bottom_have_opposite_spins": false}, "ground_state": {"method": "r²SCAN+U", "program": "our DFT code", "energy_above_hull_meV_per_atom": 2, "magnetic_order": "ferrimagnetic", "kind_of_order_is_decided_in_this_method": false}, "notes_on_the_results": {"notes": ["The remaining notes are on the crystal's structure and ground state.", "The magnetic order is undecided, since the lowest states are too close to rank with confidence.", "The electrons with a U may settle in several states, and this is the lowest that a search found in this cell."]}, "run_times": {"this_property": ["Our DFT code, r²SCAN+U single point with density of states, 2 runs (17 atoms, 80 k-points, 891-point k-mesh for the density of states, spin-polarised): 1.9 to 5.9 min each on 16 vCPUs.", "Of these, the runs added for the analysis of the shells (methods run: r²SCAN+U) used 31 vCPU-minutes.", "Of these, the runs added for the analysis of the band edges (methods run: r²SCAN+U) used 95 vCPU-minutes.", "A calculation may also rest on runs that weren't added for it."]}}